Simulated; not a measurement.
{"formula": "YbBr3", "space_group": "R-3", "property": "electric field gradients and quadrupole couplings", "method": {"name": "r²SCAN+rVV10", "program": "dft", "known_error": "In our tests on 74 crystals, none a known magnet or with a U, 83 quadrupole couplings lay typically 10% from the measured ones, but small ones can be far off, and in four salts with nearly degenerate d orbitals Fe's Mössbauer splittings were mostly 1.6 to 3 times too large."}, "notes": ["The gradients are for atoms at rest. Vzz is the tensor's principal value of largest size. A coupling is the size of eQVzz/h, for the isotope's tabulated quadrupole moment Q (Stone, IAEA, INDC(NDS)-0833, 2021).", "Spin–orbit coupling is left out, which can move the gradients at and beside Yb. In our tests it moved some heavy elements' by next to nothing, and Bi's in Bi₂Se₃ by over half.", "The gradients are those of the magnetic state, whose order, uneven filling of the orbitals or slight distortion can give a site a gradient or an asymmetry that the structure's symmetry forbids. Where it makes a site's atoms differ, the largest is given. An NQR line leaves out the hyperfine field of that order, which would split it.", "The remaining notes are on the crystal's structure and ground state.", "r²SCAN binds trivalent Yb too weakly, by about 0.6 eV for each Yb atom beyond its usual error, and divalent YbCl₂ by 0.4, in our tests against measurement. It also puts Yb's filled 4f levels too high, which narrows the gap of a compound of divalent Yb or closes it.", "The ground state's two gaps alone don't show whether spin–orbit coupling has inverted the bands.", "Beside the open 4f shell of trivalent Ce, Eu or Yb, the gap in r²SCAN+rVV10 usually opens at the 4f levels, and was 4 to 8 times too narrow in our tests on five oxides.", "r²SCAN+rVV10 can choose the wrong magnetic order, or give one to a crystal that really has none."], "caution": "The crystal's structure or ground state is in some doubt; see the notes after the results.", "structure": {"cell": {"a": 6.995, "c": 18.48}, "sites": [["Yb", "6c", 0, 0, 0.1666], ["Br", "18f", -0.0004, 0.344, 0.583]], "relaxed_in": "r²SCAN+rVV10", "starting_structure": "a calculated one from the Alexandria database"}, "values": {"sites": {"Yb": {"Vzz_1e21_V_per_m2": null}, "Br": {"Vzz_1e21_V_per_m2": -11.6, "asymmetry": 0.28, "Vzz_axis": "at 81° to its shortest bond (to Yb)", "isotope": "79Br", "quadrupole_coupling_size_MHz": 86.4, "highest_NQR_line_MHz": 43.8}}}, "ground_state": {"method": "r²SCAN+rVV10", "program": "dft", "energy_above_hull_meV_per_atom": 0, "magnetic_order": "antiferromagnetic", "kind_of_order_is_decided_in_this_method": false}, "notes_on_the_results": {"notes": ["In 10²¹ V/m², Vzz comes out as +0.1 (asymmetry 0.00) at Yb. That isn't given as a value, since the f shell may be partly filled, and this calculation can't be relied on for which of its orbitals are filled.", "By Löwdin's projections, Br's p orbital along the axis of Vzz holds 1.81 electrons, and the two across it 1.74 each on average. These counts move charge from anions to cations, so they compare only between sites with like neighbours, and to about 0.03 electron. In our tests an imbalance of under 0.2 electron followed the gradient poorly.", "The remaining notes are on the crystal's structure and ground state.", "The magnetic order is undecided, since the states that were compared may fill their orbitals differently."]}, "run_times": {"this_property": ["r²SCAN+rVV10 single point with electric field gradients (8 atoms, 162 k-points, spin-polarised): 57 s on 16 vCPUs (Intel Xeon).", "r²SCAN+rVV10 single point (8 atoms, 162 k-points, spin-polarised): 59 s on 16 vCPUs (Intel Xeon).", "Together these used 31 vCPU-minutes."]}}